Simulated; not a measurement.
{"formula": "Cu2CdGeSe3S", "space_group": "Cm", "property": "elastic stiffness", "method": {"name": "r²SCAN, from the stresses under strains of about 1% with the atoms relaxed, at 0 K", "program": "dft", "known_error": "In our tests of r²SCAN on semiconductors and insulators without moments, the bulk modulus was typically 6% from the measured one (167 crystals), and the shear modulus 4%, mostly too high (57)."}, "notes": ["The constants are the independent ones, in Voigt's notation, with x along a and y in the plane of a and b.", "The first three moduli are a polycrystal's, as Hill's means of Reuss's and Voigt's bounds, and they give the sound speeds and the Debye temperature. The hydrostatic bulk modulus is a single crystal's, in the limit of zero pressure. The minimum conductivity is Cahill's estimate of what vibrations alone would carry in the same solid fully disordered, at high temperature, and isn't the crystal's.", "An elastically stable crystal can still have unstable vibrations.", "The remaining notes are on the crystal's structure and ground state.", "r²SCAN puts Cu's and Ag's filled d levels too high, so such a compound's gap is typically 0.6 to 1.1 eV too narrow, and can close."], "values": {"bulk_modulus_GPa": 67.0, "shear_modulus_GPa": 26.0, "young_modulus_GPa": 69.1, "poisson_ratio": 0.33, "elastically_stable": true, "elastic_constants_GPa": {"C11": 110, "C12": 36.6, "C13": 56.1, "C22": 114, "C23": 55.2, "C33": 83.4, "C44": 35.5, "C55": 36.0, "C66": 16.1, "C15": -0.8, "C25": 0.4, "C35": -0.9, "C46": -0.4}, "density_g_per_cm3": 5.43, "hydrostatic_bulk_modulus_GPa": 66.9, "bulk_modulus_bounds_GPa": [66.9, 67.1], "shear_modulus_bounds_GPa": [23.9, 28.2], "universal_anisotropy_index": 0.91, "bulk_over_shear_modulus": 2.57, "young_moduli_along_x_y_z_GPa": [72.4, 77.8, 41.7], "linear_compressibilities_along_x_y_z_per_TPa": [4.56, 4.37, 6.03], "longitudinal_sound_speed_km_per_s": 4.33, "transverse_sound_speed_km_per_s": 2.19, "mean_sound_speed_km_per_s": 2.45, "debye_temperature_K": 260, "minimum_lattice_thermal_conductivity_W_per_m_K": 0.61}, "structure": {"cell": {"a": 8.055, "b": 8.073, "c": 6.76, "beta": 126.05}, "sites": [["Cu", "4b", 0, 0.2357, 0], ["Cd", "2a", 0.487, 0, 0.4784], ["Ge", "2a", 0.9992, 0, 0.4829], ["Se", "2a", 0.6307, 0, 0.2104], ["Se", "4b", 0.1312, 0.2314, 0.7571], ["S", "2a", 0.093, 0, 0.224]], "relaxed_in": "r²SCAN", "starting_structure": "a calculated one from the Open Quantum Materials Database"}, "ground_state": {"method": "r²SCAN", "program": "dft", "energy_above_hull_meV_per_atom": 9, "magnetic_order": "none"}, "run_times": {"this_property": ["r²SCAN relaxation in a fixed cell for the elastic constants, 8 runs (8 atoms, 1,440 k-points): from 2.3 min (4 steps) to 7.5 min (6 steps) on 16 vCPUs (AMD EPYC), summing to 38 min."]}}